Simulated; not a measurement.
{"formula": "Ni2AuIn", "space_group": "Fm-3m", "property": "Mössbauer parameters", "of": {"nucleus": "197Au"}, "method": {"name": "r²SCAN", "program": "dft", "known_error": "In our tests on ten salts, and no alloy, its splittings missed the measured ones by 0.4 mm/s on average, and by as much where they were small."}, "notes": ["The parameters are for atoms at rest. They are calculated with harder PAW data than usual. Velocities are for the γ ray of 77.3 keV.", "The values leave out spin–orbit coupling."], "structure": {"cell": {"a": 6.122}, "sites": [["Ni", "8c", 0.25, 0.25, 0.25], ["Au", "4a", 0, 0, 0], ["In", "4b", 0.5, 0.5, 0.5]], "relaxed_in": "r²SCAN", "starting_structure": "a calculated one from the Alexandria database"}, "values": {"sites": {"Au": {"isomer_shift_mm_per_s": null, "quadrupole_splitting_mm_per_s": 0}}}, "ground_state": {"method": "r²SCAN", "program": "dft", "energy_above_hull_meV_per_atom": 64, "magnetic_order": "none"}, "notes_on_the_results": {"notes": ["At Au the isomer shift comes out as +2.22 mm/s.", "By Löwdin's projections, Au's d orbitals hold 9.65 electrons. These counts move charge from anions to cations, so they compare only between sites with like neighbours, and to about 0.03 electron.", "The isomer shift is against a source in Pt, from the density at the nucleus by a straight line that is fitted to the measured shifts of 12 sites. It misses those by nearly a fifth of their range, so the shift isn't given as a value."]}, "run_times": {"this_property": ["r²SCAN single point with electric field gradients, 2 runs (4 atoms, 800 eV cutoff): 22 s (19×19×19 k-mesh) and 46 s (26×26×26 k-mesh) on 4 vCPUs (AMD EPYC).", "r²SCAN single point (4 atoms, 15×15×15 k-mesh): 12 s on 4 vCPUs (Intel Xeon).", "Together these used 5.3 vCPU-minutes."]}}